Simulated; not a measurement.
{"formula": "C17H17ClN2O3", "space_group": "P-1", "property": "point defect", "of": {"defect": "Cl vacancy"}, "method": {"name": "HSE06 supercell at one k-point, with the atoms held where r²SCAN+rVV10 left them after a search in PBEsol, and corrected for its size", "program": "VASP 6.6.1, with our DFT code for the band gap and the permittivities, and pydefect 0.10.1 for the correction", "known_error": "Seven anion vacancies' levels were 0.5 eV from measured ones on average."}, "notes": ["Charges from +3 to −1 were calculated, in a supercell of 160 atoms whose images lie 10.7 Å apart. There, at one mean-value k-point, away from Γ, VASP relaxed eight defect structures with PBEsol, and then, with r²SCAN+rVV10, the best at each charge that the defect held. A relaxation stops, often at its first step in the second functional, once it is predicted to gain under 4 meV more in the first or 8 meV in the second, and that gain is counted. One that runs out of steps may have up to 50 meV left. The size correction (after Kumagai and Oba) uses a static permittivity of 3.1 to 3.6 by axis.", "The remaining notes are on the crystal's structure and ground state.", "In a crystal of molecules, the gap in r²SCAN+rVV10 was typically 35 to 45% narrower than by G₀W₀ in our tests."], "caution": "Some of these results are doubtful; see the notes after them.", "structure": {"cell": {"a": 8.297, "b": 9.509, "c": 11.107, "alpha": 112.41, "beta": 97.36, "gamma": 106.4}, "sites": [["C", "2i", 0.0124, 0.4633, 0.2704], ["C", "2i", 0.1009, 0.9589, 0.3169], ["C", "2i", 0.0781, 0.1029, 0.6707], ["C", "2i", 0.1038, 0.5289, 0.8399], ["C", "2i", 0.1259, 0.2681, 0.6715], ["C", "2i", 0.1493, 0.6498, 0.9719], ["C", "2i", 0.1649, 0.3999, 0.8151], ["C", "2i", 0.1788, 0.8751, 0.6742], ["C", "2i", 0.1951, 0.0293, 0.665], ["C", "2i", 0.2527, 0.6448, 0.0776], ["C", "2i", 0.3127, 0.2299, 0.1803], ["C", "2i", 0.3006, 0.1063, 0.235], ["C", "2i", 0.2668, 0.3942, 0.922], ["C", "2i", 0.2786, 0.2976, 0.611], ["C", "2i", 0.311, 0.5158, 0.0527], ["C", "2i", 0.307, 0.4174, 0.5648], ["C", "2i", 0.3934, 0.2189, 0.6141], ["H", "2i", 0.0132, 0.2681, 0.6091], ["H", "2i", 0.0404, 0.3517, 0.2312], ["H", "2i", 0.0449, 0.533, 0.6456], ["H", "2i", 0.045, 0.8035, 0.661], ["H", "2i", 0.1001, 0.7486, 0.9914], ["H", "2i", 0.1368, 0.5654, 0.3114], ["H", "2i", 0.2083, 0.1826, 0.0887], ["H", "2i", 0.2378, 0.8042, 0.604], ["H", "2i", 0.3079, 0.3419, 0.2556], ["H", "2i", 0.2855, 0.7403, 0.179], ["H", "2i", 0.3148, 0.9961, 0.1647], ["H", "2i", 0.3139, 0.2943, 0.9033], ["H", "2i", 0.3976, 0.155, 0.3307], ["H", "2i", 0.4372, 0.2593, 0.155], ["H", "2i", 0.3915, 0.5101, 0.1343], ["H", "2i", 0.3867, 0.8263, 0.4136], ["H", "2i", 0.4094, 0.666, 0.4484], ["O", "2i", 0.1271, 0.0579, 0.2573], ["O", "2i", 0.2137, 0.9141, 0.3545], ["O", "2i", 0.3586, 0.0965, 0.6526], ["N", "2i", 0.3212, 0.5173, 0.5265], ["N", "2i", 0.4555, 0.755, 0.4183], ["Cl", "2i", 0.3004, 0.9232, 0.8412]], "relaxed_in": "r²SCAN+rVV10", "starting_structure": "a measured one from the Crystallography Open Database"}, "values": {"host_band_gap_eV": 3.48, "stable_charges": [0, -1], "transition_levels": [{"charges": "0/-1", "above_valence_band_eV": 2.4, "below_conduction_band_eV": 1.08}]}, "ground_state": {"method": "r²SCAN+rVV10", "program": "our DFT code", "energy_above_hull_meV_per_atom": 246, "magnetic_order": "none"}, "notes_on_the_results": {"notes": ["VASP then ran HSE06 on two of the defect's structures and on the perfect cell, with the atoms held. Those are the states that were stable in r²SCAN or might become so, and the hybrid hasn't tested any other charge. The valence-band top is the perfect cell's highest level, moved by r²SCAN's step from its k-point to the true top, and the gap of 3.5 eV is HSE06's by our DFT code.", "As the Fermi level rises through the gap, the defect's charge goes from 0 to −1. (0/−1) lies 2.40 eV above the valence-band top and 1.08 eV below the conduction-band bottom. No positive state was found to be stable in the gap.", "Counting from the valence-band top, the study from r²SCAN+rVV10's energies, in the same gap, has (0/−1) at 2.35 eV.", "At a charge of 0, with one unpaired electron and 66% of the atoms' spin on two C, its nearest C (at first 1.81 Å away) moves about 0.25 Å outwards. At a charge of −1, its nearest C (at first 1.81 Å away) moves about 0.05 Å outwards.", "HSE06 often makes so wide a gap too narrow, by a few tenths of an eV or, in the widest, by over 2 eV, so levels may lie further from one edge or both than is given, and one just inside the true gap may be missed.", "The remaining notes are on the crystal's structure and ground state.", "The crystal's relaxation moved far from the starting structure.", "Its volume ends 8% smaller than in the measured structure from which it began. The calculation leaves out thermal and zero-point expansion."]}, "run_times": {"this_property": ["Our DFT code, r²SCAN single point, 2 runs (80 atoms): 20 s (60 k-points) and 29 s (12 k-points) on 16 vCPUs.", "Our DFT code, r²SCAN single point with band energies, 3 runs (80 atoms): from 35 s (12 k-points, bands at 81 k-points) to 62 s (12 k-points, bands at 70 k-points) on 16 vCPUs, summing to 2.5 min.", "Our DFT code, HSE06 single point with band energies (80 atoms, 12 k-points, bands at 4 k-points): 6.3 min on 32 vCPUs (Intel Xeon).", "Our DFT code, r²SCAN DFPT Γ-point phonons, permittivity and Born charges with their ground state (80 atoms, 36 k-points, further k-points of its own for the field's response): 36 min on 16 vCPUs (Intel Xeon).", "pydefect, finite-size charge corrections, 8 runs: 2 to 3 s each on 4 vCPUs (AMD EPYC), summing to 21 s.", "Its runs, timed or not, include those on the perfect crystal, and the semilocal search for the defect's structures."]}}